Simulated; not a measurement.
{"reaction": "[SbF₃(H₂O)₂] + F⁻ ⇌ [SbF₄(H₂O)]⁻ + H₂O", "what": "Binding of F⁻, to give Sb(III) with 4 × fluoride, at a net charge of −1", "ligand": {"name": "fluoride", "as_a_neutral_molecule": "HF", "SMILES_without_its_movable_protons,_and_with_its_donors_numbered": "[F-:1]"}, "about": "An equilibrium in water at 25 °C and infinite dilution, of the sort that decides what wet etches, cleans and polishes dissolve and keep in solution. A complex here has one central atom, and is given in its lowest form found, with whatever number of bound waters that has. Ions and ligands are crossed to fill series, so many of these species would really precipitate, polymerise or react further, or form too slowly to be seen, and none of that is considered.", "series": ["Binding of F⁻, to give M(III) with 4 × fluoride, at a net charge of −1", "Binding of L, with a charge of −1, to give Sb(III) with 4 × L, at a net charge of −1", "Binding of F⁻, to give Sb(III) with n × fluoride, at a net charge of +3 − n"], "method": {"solvent": "There are two models of the water, both inside a continuum. The fuller one gives each solute 12 explicit outer waters, beyond any that are bound to its centre. The other has no outer waters. The continuum has no hydrogen bonds, and hydrates small or highly charged ions too weakly, so without outer waters a reaction that neutralises charge is often too favourable by many powers of ten.", "structures": "The learned potential OrbMol-v2, with a cheap continuum and corrections from DFT, searched the number of bound waters, the donors, the protons' places, the shape and the conformation. The lowest forms were then relaxed in B3LYP-D4 by PySCF, in C-PCM water with SMD's radii, with def2-SVP on H to F, def2-TZVP on heavier atoms (less the main groups' f functions), and diffuse functions on N, chalcogens and halogens. They were ranked by their free energy in ωB97M-V, the main method, less 8 kJ/mol for each bound water, which is our estimate of its gain from outer waters. The lowest was given outer waters, as were any close second and any likely form with one or two more bound waters, which may last only among outer ones. The lowest of those was then taken, by that method and the potential's vibrations, or by DFT's own where those were in doubt. It's used in every method. The model with no outer waters uses the form from which that cluster was begun, which needn't be its own lowest. Except under its clusters, a species is described below as it is with no outer waters.", "outer_waters": "The learned potential searched about 250 arrangements of the outer waters on that form, and B3LYP-D4 relaxed the whole of the likeliest cluster in which the solute keeps its protons and ligands. Its vibrations are from one-sided differences of DFT's forces, less the potential's estimate of their anharmonic error. A solute X has the chemical potential of X(H₂O)₁₂, less that of (H₂O)₁₂ at a twelfth of the liquid's concentration. One minimum so stands for the liquid's many arrangements. Bound waters may come off as it relaxes, which leaves more than 12 outer ones, and those further ones are subtracted at water's own chemical potential. The solute's conformation isn't searched again among the waters, so it may keep an inner hydrogen bond that they would really open. A free ligand, or an ion with only water's ligands, usually has the mean of two or three independent searches. Any CCSD(T) value with outer waters is ωB97M-V's, plus what CCSD(T) changes in the reaction without them, in which each proton is for this counted as H₃O⁺ less H₂O. There is none if a species has another form among the waters.", "free_energies": "All methods share the terms for nuclear motion: a rigid rotor with B3LYP-D4's unscaled harmonic vibrations, from differences of its forces, with Grimme's free-rotor entropy for modes under about 100 cm⁻¹. Small imaginary wavenumbers, which waters' nearly free turns often give, count as real. The terms include the spin's multiplicity and the symmetry number, which for a complex and its clusters is that of its donors on the nearest ideal polyhedron, halved if it's chiral and its ligand isn't. A linear complex has the whole molecule's, if that is larger. Other forms, conformers and orbital degeneracy aren't counted. Solutes are at 1 mol/L, and water is the pure liquid.", "energies": "Final energies are single points by PySCF, in the def2-TZVPD basis with density fitting, in SMD's continuum of water at 25 °C, with SMD18's radii for Br and I and at least 2 Å for each metal. Elements past Kr have def2's scalar-relativistic core potentials, and there is no other relativity, no spin–orbit coupling and no counterpoise correction. The second continuum is C-PCM, with 1.2 times the van der Waals radii (1.32 Å for H, and at least 2.4 Å for metals) and no surface tensions. The values in a vacuum are on the same structures. There most ions with two or more negative charges don't bind their last electrons, which only the basis holds in. CCSD(T) is a composite estimate of its basis limit in a vacuum, with ωB97M-V's solvation energy added: Hartree–Fock in quadruple zeta, MP2's correlation extrapolated from triple and quadruple zeta (both by PySCF), and Psi4's DLPNO-CCSD(T) less its local MP2 in triple zeta, with its normal cut-offs, but for a tight one on pairs and looser ones on triples. The bases are jun-cc-pV(n+d)Z for H, B to F and Al to Cl, cc-pwCVnZ for the d block, and aug-cc-pwCVnZ less its highest diffuse shell for the heavier p block, with core potentials from Cu on. The d block's outer cores and the heavier p block's d shells are correlated, and other cores are frozen. On 14 small reactions of ours, the local approximation was 0.014 eV (0.6% of their mean size) from canonical CCSD(T) on average, and at most 0.04 eV (3%), and bound every complex a little too weakly.", "water": "With outer waters, a water molecule's chemical potential is the step from (H₂O)₁₂ to (H₂O)₁₃, by the means of about 16 searches of each. Without them, it's that of one molecule in the continuum, at 55.34 mol/L.", "properties": "Charges, spins and Wiberg's bond orders are of ωB97M-V's orbitals in SMD, in intrinsic atomic orbitals that are built on the free atoms' Hartree–Fock orbitals. The frontier levels are that calculation's too, where the lowest empty one is often a diffuse state, and the dipole is about the centre of mass.", "tests": "Of 464 species that were searched again with twice the starts, 13 came out over 14 kJ/mol lower with outer waters, which is 2.5 powers of ten in a constant, and 13 as much higher. The largest fall was 25 kJ/mol. Of 925 searches of outer waters on ions that had several, 1 ended over 25 kJ/mol above their middle one, or the lower of two. Such a stray is left out, but wouldn't be noticed in a complex with a ligand, which nearly always has only one. In 189 reactions with no outer waters, ωB97M-V/def2-QZVPPD was 2.9 kJ/mol from the main method on average (4.2% of their free energies' mean size). In 189 reactions with no outer waters, ωB97M-V by Psi4 was 0.9 kJ/mol from the main method on average (1.3% of their free energies' mean size).", "runs": "The runs below include those on rival forms, whose warnings needn't apply to the forms that are used."}, "results": [{"model": "with 12 outer waters", "equation": "[SbF₃(H₂O)₂] + F⁻ ⇌ [SbF₄(H₂O)]⁻ + H₂O", "known_error": "Against 553 binding constants that were measured, or follow from measured constants, ωB97M-V's values with 12 outer waters were 2.5 powers of ten off on average (50% of their mean size), with a mean error of +1.8. The other methods' average misses were: PBE0-D3(BJ) 3.3, r²SCAN-D4 2.9, CCSD(T) 2.5 (on 131). Between like-charged cases that differ only in the ion or the ligand, the 2741 changes were off by 67% of their measured mean size, and 92% of the 1754 of a power of ten or more had the right sign. Within one oxidation state, the 2708 changes were off by 67% of their measured mean size, and 92% of the 1736 of a power of ten or more had the right sign. The check of ωB97M-V, whose marks were 2 powers of ten, 50% and 85%, was missed. For the 270 with a ligand that we class, like this one, as binding by one donor, the mean error was +0.3, with a standard deviation of 1.9. For the 16 with this case's charges, the mean error was −0.1, with a standard deviation of 2.0. For the 44 with this ligand, the mean error was +0.1, with a standard deviation of 1.5. Too few have this ion to give an error for those.", "scatter": "Independent searches of one solute's outer waters scatter by about 6 kJ/mol, which here is a standard deviation of about 1.5 in the value.", "log₁₀ K of binding": {"ωB97M-V": 2.8, "PBE0-D3(BJ)": 1.8, "r²SCAN-D4": 2.3, "CCSD(T)": 3.7}, "agreement": "The 4 methods agree in sign, and span 1.9, or 68% of ωB97M-V's value. They share the structures and the model of the water, whose errors aren't in that spread."}, {"model": "with no outer waters", "equation": "[SbF₃(H₂O)₂] + F⁻ ⇌ [SbF₄(H₂O)]⁻ + H₂O", "known_error": "Against 553 binding constants that were measured, or follow from measured constants, ωB97M-V's values with no outer waters were 9.3 powers of ten off on average (185% of their mean size), with a mean error of +9.3. The other methods' average misses were: PBE0-D3(BJ) 10.0, r²SCAN-D4 10.1, LC-ωPBE-D3(BJ) 10.4, CCSD(T) 9.1 (on 188). Between like-charged cases that differ only in the ion or the ligand, the 2741 changes were off by 121% of their measured mean size, and 93% of the 1754 of a power of ten or more had the right sign. Within one oxidation state, the 2708 changes were off by 120% of their measured mean size, and 93% of the 1736 of a power of ten or more had the right sign. The check of ωB97M-V, whose marks were 2 powers of ten, 50% and 85%, was missed. For the 270 with a ligand that we class, like this one, as binding by one donor, the mean error was +6.9, with a standard deviation of 5.1. For the 16 with this case's charges, the mean error was +8.7, with a standard deviation of 4.2. For the 44 with this ligand, the mean error was +14.4, with a standard deviation of 3.7. Too few have this ion to give an error for those.", "log₁₀ K of binding": {"ωB97M-V": 13.3, "PBE0-D3(BJ)": 13.4, "r²SCAN-D4": 14.5, "LC-ωPBE-D3(BJ)": 12.9, "CCSD(T)": 14.2}, "agreement": "The 5 methods agree in sign, and span 1.6, or 12% of ωB97M-V's value. They share the structures and the model of the water, whose errors aren't in that spread.", "in_another_continuum": {"ωB97M-V in C-PCM": 15.0}}], "free_energy's_parts_kJ_per_mol": {"ωB97M-V energy in a vacuum": -232.0, "ωB97M-V SMD solvation": 155.9, "B3LYP-D4 nuclear motion, with spin and symmetry": -0.1, "total with no outer waters": -76.1, "ωB97M-V change to the model with outer waters": 60.1, "total with 12 outer waters": -16.1}, "species": [{"species": "[SbF₃(H₂O)₂]", "spin": "singlet", "coordination_number": 5, "shape": "irregular, and nearest to square pyramidal", "opposite_each_other": ["F and H₂O", "F and H₂O"], "bonds_to_the_centre": [{"donor": "F", "B3LYP-D4_lengths_Å": [1.984, 2.011, 2.013], "ωB97M-V_bond_orders": [0.55, 0.52, 0.52]}, {"donor": "H₂O", "B3LYP-D4_lengths_Å": [2.614, 2.621], "ωB97M-V_bond_orders": [0.17, 0.16]}], "ωB97M-V_charges_e": {"Sb": 1.8, "F, on average": -0.66, "H₂O, on average": 0.09}, "most_positive_proton": {"on": "O", "ωB97M-V_charge_e": 0.425, "B3LYP-D4_bond_length_Å": 0.972}, "ωB97M-V_levels_eV": {"highest filled": -10.508, "lowest empty": 0.79}, "ωB97M-V_dipole_D": 11.86, "ωB97M-V_SMD_solvation_energy_kJ_per_mol": -130.3, "CCSD_T1_diagnostic": 0.0147, "B3LYP-D4_zero_point_energy_kJ_per_mol": 136.2, "symmetry_number": 1, "searched": {"relaxations by the learned potential": 352, "constitutions ranked by DFT": 10, "forms that DFT began to relax": 9}, "other_forms": [{"form": "[SbF₃(H₂O)]", "spin": "singlet", "shape": "seesaw", "donors": {"F": 3, "H₂O": 1}, "free_energy_above_it_with_no_outer_waters_kJ_per_mol": {"ωB97M-V": -6.7, "PBE0-D3(BJ)": -6.9, "r²SCAN-D4": -4.6, "LC-ωPBE-D3(BJ)": -9.4}}, {"form": "[SbF₃]", "spin": "singlet", "shape": "trigonal pyramidal", "donors": {"F": 3}, "free_energy_above_it_with_no_outer_waters_kJ_per_mol": {"ωB97M-V": -6.2, "PBE0-D3(BJ)": -6.6, "r²SCAN-D4": -0.9, "LC-ωPBE-D3(BJ)": -11.4}}], "forms_compared_with_outer_waters": {"about": "Each is from its own search, and as DFT left it. Their free energies are by ωB97M-V and the learned potential's vibrations, and are unsure by about 10 kJ/mol. ", "forms": [{"form": "[SbF₃(H₂O)₂]", "spin": "singlet", "shape": "square pyramidal", "donors": {"F": 3, "H₂O": 2}, "free_energy_kJ_per_mol": 0}, {"form": "[SbF₃(H₂O)]", "spin": "singlet", "shape": "seesaw", "donors": {"F": 3, "H₂O": 1}, "free_energy_kJ_per_mol": 8}]}, "its_clusters_with_outer_waters": [{"hydrogen_bonds_given_to_the_outer_waters": 4, "hydrogen_bonds_taken_from_them": 2, "ωB97M-V_charge_on_them_e": 0.18, "B3LYP-D4_bonds_to_the_centre_Å": {"F": [1.971, 2.063, 2.078], "H₂O": [2.399, 2.476]}, "ωB97M-V_chemical_potential_less_that_with_no_outer_waters_kJ_per_mol": -1.3}]}, {"species": "F⁻", "spin": "singlet", "ωB97M-V_most_negative_donor's_charge_e": -1.0, "ωB97M-V_levels_eV": {"highest filled": -10.196, "lowest empty": 3.901}, "ωB97M-V_dipole_D": 0.0, "ωB97M-V_SMD_solvation_energy_kJ_per_mol": -358.7, "CCSD_T1_diagnostic": 0.0207, "B3LYP-D4_zero_point_energy_kJ_per_mol": 0.0, "symmetry_number": 1, "its_clusters_with_outer_waters": [{"hydrogen_bonds_given_to_the_outer_waters": 0, "hydrogen_bonds_taken_from_them": 5, "ωB97M-V_charge_on_them_e": -0.36, "ωB97M-V_chemical_potential_less_that_with_no_outer_waters_kJ_per_mol": -73.5}, {"hydrogen_bonds_given_to_the_outer_waters": 0, "hydrogen_bonds_taken_from_them": 4, "ωB97M-V_charge_on_them_e": -0.35, "ωB97M-V_chemical_potential_less_that_with_no_outer_waters_kJ_per_mol": -68.4}, {"hydrogen_bonds_given_to_the_outer_waters": 0, "hydrogen_bonds_taken_from_them": 4, "ωB97M-V_charge_on_them_e": -0.33, "ωB97M-V_chemical_potential_less_that_with_no_outer_waters_kJ_per_mol": -70.5}]}, {"species": "[SbF₄(H₂O)]⁻", "spin": "singlet", "coordination_number": 5, "shape": "distorted square pyramidal", "opposite_each_other": ["F and F", "F and H₂O"], "bonds_to_the_centre": [{"donor": "F", "B3LYP-D4_lengths_Å": [1.998, 2.022, 2.117, 2.118], "ωB97M-V_bond_orders": [0.53, 0.5, 0.41, 0.41]}, {"donor": "H₂O", "B3LYP-D4_lengths_Å": [2.751], "ωB97M-V_bond_orders": [0.12]}], "ωB97M-V_charges_e": {"Sb": 1.75, "F, on average": -0.71, "H₂O": 0.07}, "most_positive_proton": {"on": "O", "ωB97M-V_charge_e": 0.419, "B3LYP-D4_bond_length_Å": 0.971}, "ωB97M-V_levels_eV": {"highest filled": -9.657, "lowest empty": 1.053}, "ωB97M-V_dipole_D": 9.25, "ωB97M-V_SMD_solvation_energy_kJ_per_mol": -302.2, "CCSD_T1_diagnostic": 0.0157, "B3LYP-D4_zero_point_energy_kJ_per_mol": 76.2, "symmetry_number": 1, "searched": {"relaxations by the learned potential": 352, "constitutions ranked by DFT": 5, "forms that DFT began to relax": 10}, "other_forms": [{"form": "[SbF₄]⁻", "spin": "singlet", "shape": "seesaw", "donors": {"F": 4}, "free_energy_above_it_with_no_outer_waters_kJ_per_mol": {"ωB97M-V": -15.9, "PBE0-D3(BJ)": -16.1, "r²SCAN-D4": -13.9, "LC-ωPBE-D3(BJ)": -18.8}}], "B3LYP-D4_harmonic_wavenumbers_cm⁻¹": "41 62 88 103 141 151 205 215 249 292 332 352 381 455 502 1570 3758 3838", "B3LYP-D4_atoms_Å": "Sb 0.000 0.000 0.000; F -0.530 -1.871 -0.554; F -0.602 0.637 -1.796; F -2.051 0.260 0.456; F 1.792 -0.377 -1.064; O 0.406 2.721 -0.019; H 1.161 2.926 0.556; H 0.688 3.003 -0.904", "its_clusters_with_outer_waters": [{"hydrogen_bonds_given_to_the_outer_waters": 2, "hydrogen_bonds_taken_from_them": 8, "ωB97M-V_charge_on_them_e": -0.27, "B3LYP-D4_bonds_to_the_centre_Å": {"F": [1.99, 2.055, 2.132, 2.201], "H₂O": [2.489]}, "ωB97M-V_chemical_potential_less_that_with_no_outer_waters_kJ_per_mol": -21.0}], "the_first_cluster's_B3LYP-D4_atoms_Å": "Sb 0.000 0.000 0.000; F -0.710 -1.541 1.159; F -0.318 -1.224 -1.536; F -2.119 0.408 -0.432; F 1.836 -1.084 -0.006; O 0.808 1.297 -1.965; H 1.604 1.826 -1.688; H 1.076 0.776 -2.767; O -0.603 -4.721 -1.400; H -1.288 -4.246 -0.862; H -0.901 -4.620 -2.316; O -1.663 -2.192 -3.660; H -1.180 -1.943 -2.847; H -1.644 -1.355 -4.184; O 1.859 -3.431 -1.517; H 1.819 -2.607 -0.989; H 0.990 -3.875 -1.372; O 4.150 0.255 -0.231; H 4.687 -0.175 -0.913; H 3.334 -0.293 -0.164; O -1.820 1.982 -2.682; H -0.856 1.974 -2.497; H -2.167 1.456 -1.933; O 2.997 2.587 -1.069; H 3.510 1.787 -0.788; H 3.536 3.009 -1.755; O -3.643 -1.557 -1.638; H -3.147 -1.797 -2.447; H -3.127 -0.817 -1.253; O 1.244 -2.730 -4.123; H 0.267 -2.761 -4.115; H 1.506 -2.980 -3.201; O -1.357 0.286 -4.877; H -0.379 0.244 -4.788; H -1.628 0.884 -4.142; O 1.371 -0.037 -4.261; H 1.420 -1.031 -4.222; H 2.123 0.252 -4.799; O -3.735 0.347 1.752; H -4.406 1.036 1.634; H -3.173 0.407 0.950; O -2.438 -3.376 0.125; H -2.946 -2.805 -0.498; H -1.837 -2.743 0.573"}], "run_times": ["a search by a learned potential (OrbMol-v2, with a cheap continuum), with single points by B3LYP-D4 in C-PCM water in PySCF, 3 runs (3 to 10 atoms): 18 to 55 s each on 8 vCPUs (AMD EPYC, Intel Xeon).", "relaxation of the likeliest forms by B3LYP-D4 in C-PCM water, in PySCF, 4 runs (3 to 10 atoms): 17 to 253 s each on 4 vCPUs (AMD EPYC, Intel Xeon).", "a search by a learned potential (OrbMol-v2, with a cheap continuum), with single points and forces by B3LYP-D4 in C-PCM water in PySCF, 2 runs (8 to 10 atoms): 92 to 123 s each on 8 vCPUs (AMD EPYC).", "vibrations by B3LYP-D4 in C-PCM water, in PySCF, 6 runs (3 to 10 atoms): 5 to 189 s each on 4 vCPUs (AMD EPYC, Intel Xeon).", "def2-TZVPD single points in PySCF, in four functionals in SMD water, and in ωB97M-V also in C-PCM and a vacuum, 9 runs (1 to 10 atoms): 8 to 141 s each on 4 vCPUs (AMD EPYC).", "a search of outer waters by a learned potential (OrbMol-v2, with a cheap continuum), 7 runs (37 to 46 atoms): 409 to 687 s each on 32 vCPUs (AMD EPYC, Intel Xeon).", "relaxation with outer waters by B3LYP-D4 in C-PCM water, in PySCF, 7 runs (37 to 46 atoms): 219 to 636 s each on 16 vCPUs (AMD EPYC, Intel Xeon).", "def2-TZVPD single points in PySCF, in three functionals in SMD water, 4 runs (41 to 46 atoms): 529 to 687 s each on 16 vCPUs (AMD EPYC, Intel Xeon).", "vibrations with outer waters by B3LYP-D4 in C-PCM water, in PySCF, 6 runs (37 to 46 atoms): 590 to 1,762 s each on 32 vCPUs (AMD EPYC).", "single point by B3LYP-D4 in C-PCM water, in PySCF (1 atoms): 10 s on 4 vCPUs (AMD EPYC).", "def2-TZVPD single points in PySCF, in three functionals in SMD water, 3 runs (37 atoms): 510 to 528 s each on 8 vCPUs (AMD EPYC)."]}